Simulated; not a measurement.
{"material": "amorphous SiO₂/largely crystalline HfO₂ with an oxide layer of U, at 10.9×10¹⁴ cations/cm²", "family": "thinner and thicker dipole layers between amorphous silica and largely crystalline hafnia", "design": {"dopant": "U", "codopant": null, "share": 50, "cations": 12}, "added_cations_1e14_per_cm2": {"U": 10.88}, "method": "Learned potentials made this structure. NEP89 quenched the two films, and PET-MAD relaxed them, and then, with every mass set to 25 u, melted the middle of the stack at 5000 K, held it at 3200 K for 4.5 ps, cooled it to 1400 K in 9 ps and then to 100 K, and relaxed it. r²SCAN at 500 eV (PAW, Γ point, dipole correction) then relaxed it for up to 12 steps, towards 0.12 eV/Å. Atoms tagged 0 stayed where the potentials put them, and those tagged 2 moved as one body. The undoped stacks' and crystalline oxides' values were calculated beforehand in the DFT code, with the same PAW files. A threshold shift is the vacuum step of a blank, which is the same stack with a layer of HfO₂, less this stack's. The blank's layer has as many cations as this one. What HSE06 adds to the blank is taken from a blank with eight. No cell was tested for whether bonds still join the silica to the hafnia.", "check_against_measurements": "At this dose the method failed its check. With La, Al and Y, mean shifts from the blank were 0.37 V off, where predicting no shift gives 0.29, though the three came out in the measured order. From the stack with no layer, which wasn't the check's zero, they were 0.20 V off. The measured values were interpolated or scaled from other doses, and the other elements and quantities are unchecked at this one. No measured shift was compared for U.", "limits": "There is no silicon channel, gate metal or fixed charge, and the layer was put at the interface by hand. The potentials have no explicit long-range electrostatics. PET-MAD's energies favour large dipoles more than r²SCAN's do, so it probably exaggerates differences between layers. The slab's free faces can set its gap. The melt's height is fixed by an assumed volume for each oxide, which the added thickness mostly repeats.", "note": "This is one small glass. Its step scatters from glass to glass by 0.6 to 1.2 V, depending on the layer, so only the mean of many is a prediction. A state's shares are as the DFT code divides it among the atoms, and another division would give other shares.", "zero_of_the_shifts": "The blank only adds HfO₂ to HfO₂, which should shift nothing, yet its vacuum step lies 0.41 ± 0.05 V from that of the stack with no layer, for an unknown cause. So the zero of these shifts is unsure by about that much, and those from the blank were mostly more negative than the measured ones. This layer's mean shift is negative from the blank and positive from the stack with no layer, so the calculation doesn't show which way it moves a threshold.", "threshold_shift_of_all_cells_V": {"mean": -0.301, "standard_error": 0.068, "cells": 117, "mean_from_the_stack_with_no_layer": 0.096}, "r2SCAN": {"vacuum_step_hafnia_less_silica_eV": -1.309, "slab_gap_eV": 1.121, "highest_filled_state_shares": {"O": 0.93, "Si": 0.0, "Hf": 0.05, "U": 0.02}, "lowest_empty_state_shares": {"O": 0.1, "Si": 0.0, "Hf": 0.0, "U": 0.89}, "threshold_shift_V": 0.279, "largest_force_left_eV_per_angstrom": 0.318, "dopants": {"U": {"effective_coordination_number": 4.25, "oxygen_bond_angstrom": 1.988, "share_of_its_oxygens_on_Si": 0.28, "share_of_its_oxygens_on_Hf": 0.36}}, "Si_O_Si_bridges": 41, "oxygens_on_one_Si": 15, "O_O_bonds": 0}, "structure_from_the_learned_potentials": {"cell_angstrom": [10.5, 10.5, 33.0], "elements": "O Si O Si O O Si Si O Si O Si O O O O Si O O O O Si Si O O O Si O O O O O Si O O O O Si O O O O Si O O Si Si Si O O O Si O O Si O O O O O O Si Si O O O O O Si Si Si Si O Hf O O Hf O O O Hf Hf O O O Hf O Hf O Hf O O Hf O O O O Hf O O O O O Hf Hf O O Hf Hf O O Hf Hf O Hf O O Hf O O O O O O O O Hf O Hf O Hf O O O O O O Hf O O O Hf Hf Hf O O O O O O U O U O O O O O U O U O O U O O O U O O O O O O U U O O O U O O O O O U O O U U O O", "tags": "001110000111110001010111100110010101011101101011111100110110000000000011112222222112121111212222121111112121222222222121111222211122121211112111111111111111111111111111111111111111111111111111", "positions_angstrom": [[10.264, 2.8, 5.585], [2.263, 7.018, 7.13], [4.098, 3.802, 10.745], [5.195, 1.743, 14.101], [3.671, 7.222, 11.172], [3.798, 2.827, 8.374], [10.419, 5.594, 7.625], [8.931, 3.667, 6.094], [3.517, 6.931, 6.126], [4.715, 7.286, 12.408], [6.158, 2.375, 9.367], [4.556, 2.627, 9.76], [6.23, 3.599, 11.882], [4.432, 1.064, 10.306], [2.628, 7.058, 8.71], [5.298, 7.05, 7.95], [6.586, 6.3, 8.543], [7.41, 9.297, 16.48], [7.691, 7.498, 8.608], [8.75, 6.947, 10.852], [1.378, 5.684, 6.946], [0.866, 10.356, 14.925], [3.861, 9.412, 14.76], [9.002, 2.639, 10.096], [0.549, 0.43, 10.919], [4.754, 1.205, 6.433], [3.985, 2.627, 6.77], [7.097, 0.473, 10.774], [4.642, 9.004, 16.103], [5.816, 10.239, 8.404], [1.142, 0.468, 6.215], [5.051, 5.69, 12.83], [9.658, 3.0, 8.655], [8.236, 1.768, 16.706], [2.437, 2.69, 6.222], [10.206, 1.534, 18.458], [10.167, 6.987, 8.402], [7.257, 6.566, 11.4], [1.256, 2.675, 12.043], [4.392, 0.356, 14.196], [7.506, 3.908, 5.308], [1.426, 8.447, 10.699], [5.954, 0.723, 9.696], [3.308, 9.922, 7.525], [2.297, 9.628, 15.201], [5.055, 7.336, 6.363], [0.506, 9.603, 10.061], [9.062, 7.633, 9.418], [6.529, 5.803, 10.103], [6.594, 1.465, 13.335], [9.479, 9.13, 9.806], [4.577, 4.172, 12.283], [1.452, 8.335, 6.622], [1.031, 9.946, 8.622], [2.296, 7.127, 10.314], [4.537, 3.44, 17.95], [5.306, 8.948, 6.14], [2.924, 4.776, 12.645], [5.408, 2.506, 15.53], [5.923, 6.235, 5.498], [10.247, 4.506, 8.807], [1.723, 9.815, 7.2], [6.281, 4.722, 6.069], [6.855, 5.044, 7.558], [4.933, 3.802, 6.141], [8.547, 2.899, 7.477], [9.44, 5.187, 6.404], [0.447, 2.175, 8.07], [0.943, 2.064, 6.501], [4.836, 10.209, 7.098], [9.872, 1.936, 16.911], [0.48, 1.299, 12.25], [6.315, 4.889, 22.029], [0.639, 9.427, 22.21], [0.687, 6.298, 27.629], [0.682, 8.74, 27.69], [9.437, 2.352, 27.268], [2.433, 6.348, 25.67], [4.183, 6.297, 27.627], [2.434, 1.1, 25.686], [2.433, 7.594, 27.259], [2.265, 5.511, 19.71], [7.742, 3.689, 14.409], [9.434, 9.072, 25.877], [0.719, 7.235, 16.663], [5.936, 2.352, 27.268], [6.95, 4.408, 17.124], [6.052, 0.989, 23.508], [9.215, 10.465, 22.058], [2.462, 6.378, 23.532], [5.931, 6.352, 25.67], [6.359, 7.223, 17.972], [0.686, 4.935, 26.152], [2.434, 3.818, 25.871], [7.685, 8.74, 27.692], [0.685, 3.497, 27.687], [7.582, 10.226, 24.024], [9.434, 7.596, 27.261], [0.937, 2.523, 24.089], [4.183, 5.152, 24.074], [7.458, 7.51, 23.447], [4.255, 7.533, 23.186], [5.704, 2.222, 21.933], [9.339, 6.275, 23.488], [4.184, 10.187, 26.168], [6.783, 7.059, 15.115], [9.437, 6.348, 25.673], [1.179, 3.534, 22.247], [7.686, 10.188, 26.171], [5.936, 3.823, 25.873], [7.686, 1.055, 27.645], [2.435, 2.35, 27.268], [0.684, 10.187, 26.169], [9.438, 3.818, 25.869], [7.688, 4.934, 26.15], [0.688, 1.053, 27.645], [4.182, 8.738, 27.689], [9.702, 1.524, 23.51], [4.186, 1.052, 27.644], [9.78, 9.584, 17.684], [9.025, 5.474, 21.67], [1.989, 5.377, 21.858], [0.476, 6.259, 19.613], [5.936, 9.076, 25.881], [7.688, 3.497, 27.683], [5.935, 1.104, 25.686], [5.934, 7.594, 27.259], [0.368, 9.542, 20.141], [9.225, 6.855, 20.176], [9.707, 3.268, 22.434], [4.184, 4.934, 26.152], [2.433, 9.073, 25.878], [8.141, 8.693, 20.22], [9.435, 1.099, 25.687], [3.074, 2.665, 22.523], [7.683, 6.3, 27.623], [4.213, 0.294, 24.071], [2.364, 1.074, 23.545], [0.624, 5.242, 23.971], [5.9, 9.923, 22.026], [4.184, 3.495, 27.684], [0.465, 5.228, 16.418], [7.756, 9.06, 22.274], [5.864, 6.187, 23.554], [7.543, 0.374, 18.901], [2.691, 9.855, 22.097], [0.264, 1.016, 15.895], [9.786, 4.439, 12.567], [6.281, 3.371, 19.662], [1.953, 3.493, 20.216], [7.602, 3.505, 21.579], [4.328, 2.951, 13.384], [5.798, 5.682, 19.131], [1.508, 4.725, 14.843], [3.868, 0.988, 20.191], [7.709, 2.245, 23.464], [7.63, 5.762, 12.732], [4.571, 5.251, 15.665], [7.724, 2.316, 11.797], [1.108, 0.487, 13.468], [4.06, 2.746, 20.474], [7.63, 5.552, 19.674], [8.962, 7.092, 18.07], [4.241, 8.677, 21.319], [10.203, 9.2, 14.892], [9.608, 7.876, 22.095], [2.584, 2.352, 16.167], [5.995, 9.288, 17.716], [0.619, 10.376, 24.07], [5.46, 0.925, 17.609], [1.274, 7.881, 23.334], [2.905, 7.471, 20.611], [7.735, 5.125, 24.08], [4.202, 4.647, 20.6], [6.461, 2.56, 17.489], [7.244, 5.372, 14.776], [4.73, 9.21, 19.113], [5.674, 7.341, 20.929], [9.263, 6.062, 15.448], [9.29, 10.499, 19.526], [4.133, 8.26, 13.585], [9.372, 1.49, 12.588], [4.06, 6.157, 18.627], [8.424, 2.166, 20.613], [6.182, 7.743, 11.835], [1.062, 4.714, 12.58], [10.109, 3.507, 16.747], [2.065, 4.874, 17.625], [3.45, 3.88, 16.039], [9.42, 8.064, 16.449], [0.868, 1.217, 22.013], [1.392, 5.882, 10.818]]}, "structure_after_r2SCAN": {"cell_angstrom": [10.5, 10.5, 33.0], "elements": "O Si O Si O O Si Si O Si O Si O O O O Si O O O O Si Si O O O Si O O O O O Si O O O O Si O O O O Si O O Si Si Si O O O Si O O Si O O O O O O Si Si O O O O O Si Si Si Si O Hf O O Hf O O O Hf Hf O O O Hf O Hf O Hf O O Hf O O O O Hf O O O O O Hf Hf O O Hf Hf O O Hf Hf O Hf O O Hf O O O O O O O O Hf O Hf O Hf O O O O O O Hf O O O Hf Hf Hf O O O O O O U O U O O O O O U O U O O U O O O U O O O O O O U U O O O U O O O O O U O O U U O O", "tags": "001110000111110001010111100110010101011101101011111100110110000000000011112222222112121111212222121111112121222222222121111222211122121211112111111111111111111111111111111111111111111111111111", "positions_angstrom": [[10.264, 2.8, 5.585], [2.263, 7.018, 7.13], [4.115, 3.69, 10.769], [5.331, 1.224, 13.867], [3.852, 7.085, 11.052], [3.798, 2.827, 8.374], [10.419, 5.594, 7.625], [8.931, 3.667, 6.094], [3.517, 6.931, 6.126], [4.842, 6.986, 12.322], [6.178, 2.375, 9.233], [4.601, 2.581, 9.719], [6.299, 3.277, 11.861], [4.559, 1.043, 10.336], [2.628, 7.058, 8.71], [5.298, 7.05, 7.95], [6.586, 6.3, 8.543], [7.705, 8.866, 16.174], [7.691, 7.498, 8.608], [8.803, 6.837, 10.823], [1.378, 5.684, 6.946], [1.017, 9.84, 14.778], [3.993, 8.992, 14.647], [9.075, 2.589, 10.117], [0.684, 0.404, 10.876], [4.754, 1.205, 6.433], [3.985, 2.627, 6.77], [7.288, 0.488, 10.604], [4.89, 8.658, 15.938], [5.816, 10.239, 8.404], [1.142, 0.468, 6.215], [5.219, 5.398, 12.685], [9.658, 3.0, 8.655], [8.594, 1.251, 16.688], [2.437, 2.69, 6.222], [10.659, 0.683, 18.328], [10.167, 6.987, 8.402], [7.359, 6.346, 11.363], [1.453, 2.449, 12.363], [4.477, -0.124, 13.909], [7.506, 3.908, 5.308], [1.53, 8.375, 10.703], [6.047, 0.752, 9.632], [3.308, 9.922, 7.525], [2.458, 9.189, 15.134], [5.055, 7.336, 6.363], [0.595, 9.532, 10.071], [9.073, 7.607, 9.428], [6.562, 5.703, 10.063], [6.728, 1.003, 13.098], [9.552, 9.063, 9.894], [4.668, 3.878, 12.292], [1.452, 8.335, 6.622], [1.031, 9.946, 8.622], [2.387, 7.032, 10.339], [4.929, 2.781, 17.718], [5.306, 8.948, 6.14], [3.121, 4.464, 12.939], [5.615, 1.824, 15.348], [5.923, 6.235, 5.498], [10.247, 4.506, 8.807], [1.723, 9.815, 7.2], [6.281, 4.722, 6.069], [6.855, 5.044, 7.558], [4.933, 3.802, 6.141], [8.547, 2.899, 7.477], [9.44, 5.187, 6.404], [0.447, 2.175, 8.07], [0.943, 2.064, 6.501], [4.836, 10.209, 7.098], [10.226, 1.368, 16.902], [0.658, 1.068, 12.313], [7.012, 3.997, 21.71], [1.329, 8.469, 21.911], [1.387, 5.282, 27.344], [1.382, 7.723, 27.406], [10.136, 1.336, 26.983], [3.132, 5.331, 25.385], [4.882, 5.28, 27.342], [3.134, 0.083, 25.401], [3.133, 6.577, 26.974], [3.02, 4.688, 19.498], [7.876, 3.165, 14.132], [10.133, 8.056, 25.592], [1.031, 6.672, 16.064], [6.636, 1.335, 26.983], [7.217, 3.983, 16.849], [6.739, 0.037, 23.241], [9.895, 9.483, 21.813], [3.167, 5.43, 23.264], [6.63, 5.335, 25.385], [7.132, 6.676, 17.771], [1.386, 3.918, 25.867], [3.134, 2.801, 25.586], [8.384, 7.724, 27.408], [1.384, 2.48, 27.402], [8.259, 9.251, 23.754], [10.133, 6.579, 26.976], [1.587, 1.568, 23.811], [4.881, 4.162, 23.774], [8.161, 6.5, 23.201], [4.978, 6.574, 22.9], [6.359, 1.356, 21.696], [10.02, 5.269, 23.212], [4.884, 9.17, 25.884], [7.165, 6.621, 14.988], [10.136, 5.331, 25.389], [1.824, 2.618, 21.998], [8.385, 9.171, 25.886], [6.635, 2.806, 25.588], [8.385, 0.038, 27.36], [3.134, 1.333, 26.984], [1.384, 9.17, 25.884], [10.138, 2.801, 25.584], [8.387, 3.918, 25.865], [1.387, 0.036, 27.36], [4.882, 7.722, 27.404], [10.386, 0.535, 23.253], [4.885, 0.036, 27.359], [10.135, 8.697, 17.403], [9.799, 4.504, 21.357], [2.621, 4.483, 21.575], [1.147, 5.285, 19.2], [6.635, 8.06, 25.596], [8.387, 2.48, 27.398], [6.634, 0.087, 25.401], [6.633, 6.578, 26.974], [0.954, 8.564, 19.844], [9.929, 5.935, 19.911], [10.365, 2.223, 22.054], [4.884, 3.917, 25.867], [3.133, 8.056, 25.593], [8.845, 7.713, 20.02], [10.135, 0.082, 25.403], [3.718, 1.78, 22.268], [8.382, 5.283, 27.338], [4.905, -0.679, 23.757], [3.051, 0.141, 23.267], [1.322, 4.238, 23.665], [6.626, 9.015, 21.74], [4.883, 2.479, 27.4], [0.781, 4.744, 16.856], [8.44, 8.067, 22.061], [6.545, 5.197, 23.292], [8.041, -0.722, 18.746], [3.37, 8.946, 21.824], [0.452, 0.513, 15.735], [9.995, 4.209, 12.524], [6.922, 2.543, 19.301], [2.684, 2.631, 19.931], [8.268, 2.55, 21.341], [4.478, 2.537, 13.309], [6.484, 5.051, 18.847], [1.601, 4.234, 14.992], [4.465, 0.162, 20.086], [8.392, 1.287, 23.204], [7.77, 5.362, 12.566], [4.877, 4.674, 15.378], [7.91, 2.139, 11.823], [1.241, -0.001, 13.33], [4.728, 1.925, 20.244], [8.267, 4.767, 19.431], [9.769, 5.993, 17.756], [4.915, 7.827, 21.094], [10.39, 8.659, 14.668], [10.319, 6.903, 21.883], [2.805, 1.812, 15.9], [6.379, 8.678, 17.45], [1.315, 9.401, 23.782], [5.901, 0.288, 17.612], [2.043, 6.958, 23.049], [3.536, 6.617, 20.417], [8.442, 4.092, 23.762], [4.905, 3.875, 20.292], [6.746, 2.008, 17.203], [7.426, 4.886, 14.594], [5.201, 8.395, 18.924], [6.367, 6.52, 20.666], [9.473, 5.386, 15.229], [9.834, 9.574, 19.337], [4.174, 7.781, 13.558], [9.545, 1.319, 12.637], [4.758, 5.511, 18.341], [8.886, 1.103, 20.378], [6.337, 7.511, 11.918], [1.233, 4.51, 12.792], [10.513, 2.944, 16.985], [2.646, 4.266, 17.45], [3.666, 3.338, 15.702], [9.682, 7.311, 16.099], [1.552, 0.242, 21.742], [1.596, 5.784, 11.04]]}, "run_times": ["melt and quench of 2 cells with the learned potential PET-MAD, 64 runs (192 atoms): 3,184 to 7,906 s each on 4 vCPUs (AMD EPYC, Intel Xeon).", "r²SCAN relaxation, 128 runs (192 atoms): 1,016 to 10,690 s each on 16 vCPUs (AMD EPYC, Intel Xeon).", "HSE06 single point, 4 runs (192 atoms): 844 to 1,442 s each on 16 vCPUs (AMD EPYC)."]}